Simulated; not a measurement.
{"formula": "NbSe4", "space_group": "P4/mcc", "property": "band gap", "method": {"name": "HSE06, without phonons or spin–orbit coupling", "program": "dft", "known_error": "In our tests HSE06 closed several narrow gaps, of up to 0.3 eV, and an optical one of 0.75 eV. A zero can also be false where the real crystal has a lower symmetry."}, "notes": ["The calculation keeps the crystal's symmetry, so it could miss a gap that needs orbitals or charges to order, or atoms to pair."], "caution": "The crystal's structure or ground state is in some doubt; see the notes after the results.", "values": {"band_gap_eV": 0.0}, "structure": {"cell": {"a": 5.951, "c": 6.445}, "sites": [["Nb", "2a", 0, 0, 0.25], ["Se", "8m", 0.1344, 0.3367, 0]], "relaxed_in": "r²SCAN", "starting_structure": "a calculated one from the Materials Project"}, "ground_state": {"method": "r²SCAN", "program": "dft", "energy_above_hull_meV_per_atom": 49, "band_gap_eV": 0.0, "magnetic_order": "none"}, "notes_on_the_results": {"notes": ["The remaining notes are on the crystal's structure and ground state.", "Another structure of this formula, one from the Materials Project in space group P4/ncc, lies 10 meV per atom below the crystal."]}, "run_times": {"this_property": ["HSE06 single point with band energies (10 atoms, 5×5×5 k-mesh, bands at 9 k-points): 4.0 min on 16 vCPUs (AMD EPYC).", "HSE06 single point (10 atoms, 5×5×5 k-mesh): 74 s on 16 vCPUs (Intel Xeon).", "Together these used 83 vCPU-minutes."]}}